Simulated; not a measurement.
{"formula": "C20H26CoF8N4O10", "space_group": "P-1", "property": "magnetic ground state among collinear orders", "method": {"name": "r²SCAN+rVV10", "program": "dft", "known_error": "On insulators without a U in our tests, it told rightly whether a magnet has a net moment or is an antiferromagnet in 124 of 135, missed measured ordered moments by 0.4 μB on average, and gave an order to 9 of 22 that really have none. Its competing phases and elements may have used any of our builds. Put on one zero, their energies agreed within 0.13 meV per atom in nine of ten, but about one magnetic run in fifty ended in another state."}, "notes": ["The moments are spins alone, and a site's is that within a sphere whose radius is about 0.4 of its atom's shortest bond.", "Without a U, the gap in r²SCAN+rVV10 of a compound with moments on an open d shell can be several times too narrow."], "caution": "Some of these results are doubtful; see the notes after them.", "values": {"magnetic_order": "ferromagnetic", "kind_of_order_is_decided_in_this_method": false, "net_moment_μB_per_formula_unit": 3.0, "magnetisation_T": 0.053, "site_moments_μB": {"Co": 2.6}, "list_of_orders": [{"order": "spins opposed in all of the Co–Co pairs at 8.88 Å, all at 9.21 Å and all at 9.53 Å", "energy_meV_per_magnetic_atom": -0.1}, {"order": "spins opposed in none of the Co–Co pairs at 8.88 Å, all at 9.21 Å and all at 9.53 Å", "energy_meV_per_magnetic_atom": -0.1}, {"order": "spins opposed in all of the Co–Co pairs at 8.88 Å, all at 9.21 Å and none at 9.53 Å", "energy_meV_per_magnetic_atom": -0.1}, {"order": "spins opposed in none of the Co–Co pairs at 8.88 Å, all at 9.21 Å and none at 9.53 Å", "energy_meV_per_magnetic_atom": -0.1}, {"order": "parallel spins", "energy_meV_per_magnetic_atom": 0}]}, "structure": {"cell": {"a": 8.881, "b": 9.209, "c": 9.534, "alpha": 68.44, "beta": 88.07, "gamma": 66.04}, "sites": [["N", "2i", 0.4098, 0.4463, 0.3224], ["N", "2i", 0.4574, 0.2902, 0.5635], ["H", "2i", 0.1915, 0.6638, 0.3215], ["H", "2i", 0.253, 0.4611, 0.6335], ["H", "2i", 0.267, 1.0259, 0.9658], ["H", "2i", 0.2651, 0.8861, 0.9051], ["H", "2i", 0.311, 0.5775, 0.0938], ["H", "2i", 0.3332, 0.8814, 0.2751], ["H", "2i", 0.3795, 0.7977, 0.5906], ["H", "2i", 0.3804, 0.0194, 0.7004], ["H", "2i", 0.4347, 0.1124, 0.167], ["H", "2i", 0.4239, 0.0605, 0.3633], ["H", "2i", 0.5037, 0.3887, 0.1384], ["H", "2i", 0.4985, 0.418, 0.8601], ["H", "2i", 0.4763, 0.1921, 0.7974], ["Co", "1a", 0, 0, 0], ["C", "2i", 0.0029, 0.9234, 0.5713], ["C", "2i", 0.0135, 0.4954, 0.9209], ["C", "2i", 0.0687, 0.9244, 0.719], ["C", "2i", 0.0786, 0.3092, 0.925], ["C", "2i", 0.2874, 0.5385, 0.3882], ["C", "2i", 0.3174, 0.4395, 0.5402], ["C", "2i", 0.4327, 0.5028, 0.1621], ["C", "2i", 0.4646, 0.8539, 0.2892], ["C", "2i", 0.488, 0.011, 0.2799], ["C", "2i", 0.4887, 0.7032, 0.5698], ["O", "2i", 0.0322, 0.743, 0.0733], ["O", "2i", 0.0401, 0.9938, 0.2177], ["O", "2i", 0.2226, 0.85, 0.7543], ["O", "2i", 0.2313, 0.2325, 0.9283], ["O", "2i", 0.2531, 0.9175, 0.9949], ["F", "2i", 0.1021, 0.7768, 0.5512], ["F", "2i", 0.1344, 0.4009, 0.1718], ["F", "2i", 0.1225, 0.5639, 0.8633], ["F", "2i", 0.1528, 0.0699, 0.4236]], "relaxed_in": "r²SCAN+rVV10", "starting_structure": "a measured one from the Crystallography Open Database"}, "ground_state": {"method": "r²SCAN+rVV10", "program": "dft", "energy_above_hull_meV_per_atom": 250}, "notes_on_the_results": {"notes": ["By their coarse meshes of k-points, the list's energies can be several meV off.", "The magnetic order is undecided, since the lowest states are too close to rank with confidence. One of them has opposed spins and no net moment, and the values are for another. The spins lie 8.9 Å or more apart and hardly couple, so they would be paramagnetic at all but the lowest temperatures.", "No state is clearly lower than this one, of those found from nine collinear starts. The list's distances and energies, per Co, are from rougher runs with fewer k-points, on the structure relaxed from parallel spins. With the full k-points, and relaxed only where that promised a gain, the best other state lies 0.1 meV per Co lower. That is so slight that parallel spins are shown by convention. The list leaves out further states, from 0.0 up.", "Other spin states of Co were relaxed from the one that is given, of a net 3 μB per Co, with any net moment held. They kept its symmetry, so another distortion could lower them. The state of 1 μB lies 498 meV per Co higher. Holding a net 5 μB per Co in place of 3 costs 3.8 eV with no atom moved, so that wasn't relaxed."]}}